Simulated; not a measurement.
{"formula": "Ba2MgAu4Al3", "space_group": "P-4m2", "property": "orbital make-up of the electronic states", "method": {"name": "r²SCAN, with Löwdin's projections of the states", "program": "our DFT code", "known_error": "In our tests on 61 crystals, our DFT code and VASP agreed within 0.05 eV on a centre and 1 point on a share nine times in ten, but another choice of orbitals often changes a share by 10 to 60% of itself, and typically moves a centre by 0.1 eV, or by 0.3 for an early metal's d and 0.7 for a metal's p."}, "notes": ["Our DFT code projects the states on free atoms' orbitals, made orthogonal by Löwdin's method, and our own script averages over energy, so counts and shares are approximate.", "A shell's centre is the mean energy of the middle 80% of its filled states, over all its element's atoms, and its marks are the means around their 10% and 90% points. Its count includes its share of the bonds, so a formally empty shell has one too.", "Energies are from the Fermi level, and states are counted down to −12 eV, or −17 for Ba 5p and Al 3p. A shell may have gaps between its marks, so its centre is a mean and needn't be a level. Weight in a distant band can pull a mark far out, and the centre too.", "Densities of states are of both spins, and are converged to about 5%, except beside narrow peaks and in dips. Those at the Fermi level are averaged over about 0.1 eV, so beside a steep edge they take in its tail.", "The rest of the states lies in shells that aren't named, such as most elements' outer s, or in no orbital, as between the atoms. Most metals' empty p shells aren't projected on, so their neighbours' counts and shares take in part of that weight.", "The empty d shell of Ba is projected on for the shares, and not for the counts.", "The d shell of Ba is wide enough to take in part of the neighbours' states, so its weight at the Fermi level can be too high.", "These states are calculated without spin–orbit coupling, which would split Au 5d and Ba 5p."], "structure": {"cell": {"a": 4.717, "c": 10.461}, "sites": [["Ba", "2g", 0, 0.5, 0.2545], ["Mg", "1a", 0, 0, 0], ["Au", "1c", 0.5, 0.5, 0.5], ["Au", "1d", 0, 0, 0.5], ["Au", "2g", 0, 0.5, 0.8687], ["Al", "1b", 0.5, 0.5, 0], ["Al", "2g", 0, 0.5, 0.6158]], "relaxed_in": "r²SCAN", "starting_structure": "a calculated one from the Alexandria database"}, "values": {"filled_shells": {"Ba 5p": {"electrons_per_atom": 6.0, "centre_eV": -13.55, "lower_mark_eV": -13.7, "upper_mark_eV": -12.7}, "Au 5d": {"electrons_per_atom": 9.7, "centre_eV": -5.05, "lower_mark_eV": -5.9, "upper_mark_eV": -4.2}, "Al 3p": {"electrons_per_atom": 2.6, "centre_eV": -2.7, "lower_mark_eV": -6.7, "upper_mark_eV": -0.2}}, "states_at_the_fermi_level_per_eV_per_atom": 0.7, "mean_states_per_eV_per_atom_in_ranges_from_the_fermi_level": {"−1.5 to 0 eV": 0.43, "−0.3 to 0 eV": 0.61, "0 to 0.3 eV": 0.52, "0 to 1.5 eV": 0.46}, "shares_at_the_fermi_level_percent": {"Al 3p": 46, "Ba 5d": 29, "Au 5d": 6, "the rest": 19}, "states_at_the_fermi_level_per_eV_per_atom_of_its_element": {"Ba 5d": 1.0, "Au 5d": 0.11, "Al 3p": 1.07}}, "ground_state": {"method": "r²SCAN", "program": "our DFT code", "energy_above_hull_meV_per_atom": 43, "magnetic_order": "none"}, "notes_on_the_results": {"notes": ["Within 1.5 eV of the Fermi level the density of states, per eV and atom and averaged over about 0.1 eV, is highest (0.72) at −0.05 eV. It stays above half of that from −1.18 to +1.23 eV. Within 1.5 eV of the Fermi level it is lowest (0.25) at the lower end of that range."]}, "run_times": {"this_property": ["Our DFT code, r²SCAN single point with density of states, 2 runs (10 atoms, 256 k-points, 1,372-point k-mesh for the density of states): 27 to 39 s each on 16 vCPUs (AMD EPYC).", "Of these, the runs added for the analysis of the shells (methods run: r²SCAN) used 10 vCPU-minutes.", "Of these, the runs added for the analysis of the Fermi level (methods run: r²SCAN) used 7.2 vCPU-minutes.", "A calculation may also rest on runs that weren't added for it."]}}